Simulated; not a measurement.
{"formula": "Ag2Al2TeSe3", "space_group": "C2", "property": "Seebeck coefficient against doping and temperature", "of": {"carriers": "holes"}, "method": {"name": "Boltzmann equation at a constant relaxation time, on r²SCAN's bands with spin–orbit coupling and without rVV10", "program": "The DFT code and BoltzTraP2 26.3.1"}, "notes": ["BoltzTraP2 interpolated the bands from 391 k-points that symmetry leaves distinct, and misses further points near the edges by about 1 meV.", "Each mass is that of one parabolic band with as many holes and the same conductivity or Seebeck coefficient.", "The values without an axis are for grains of all orientations side by side. In so low a symmetry the axes are the conductivity's principal ones, which are found anew at each doping and temperature.", "While one sign of carrier conducts, the coefficient depends on how the relaxation time changes with energy, and not on its length. The second set of values has scattering in proportion to the density of states, which in doped crystals missed measurements by more, nearly always falling short, and sometimes had the wrong sign.", "Doping only moves the Fermi level in the static crystal's bands, which is crude at 10²¹ per cm³. Phonon drag and polarons are left out, and whether the crystal can be so doped or so heated isn't calculated.", "The remaining notes are on the crystal's structure and ground state.", "r²SCAN+rVV10 puts Cu's and Ag's filled d levels too high, so such a compound's gap is typically 0.6 to 1.1 eV too narrow, and can close."], "caution": "Some of these results are doubtful; see the notes after them.", "structure": {"cell": {"a": 12.573, "b": 6.013, "c": 6.137, "beta": 117.71}, "sites": [["Ag", "4c", 0.133, 0, 0.873], ["Al", "4c", 0.129, 0.5251, 0.3892], ["Te", "2a", 0, 0.2886, 0], ["Se", "2b", 0, 0.7369, 0.5], ["Se", "4c", 0.2495, 0.2697, 0.7107]], "relaxed_in": "r²SCAN+rVV10", "starting_structure": "a calculated one from the Open Quantum Materials Database"}, "values": {"net_doping_per_cm3": [1e+18, 1e+19, 1e+20, 1e+21], "seebeck_coefficient_microvolt_per_K": {"300 K": [497, 309, 172, 90], "600 K": [680, 483, 296, 140], "900 K": [750, 552, 356, 173]}, "seebeck_coefficient_with_scattering_by_density_of_states_microvolt_per_K": {"300 K": [379, 189, 42, -4], "600 K": [530, 334, 149, 26], "900 K": [623, 426, 233, 75]}, "seebeck_coefficient_by_axis_microvolt_per_K": {"best conducting": {"300 K": [472, 284, 146, 85], "600 K": [648, 451, 267, 143], "900 K": [730, 532, 338, 176]}, "second": {"300 K": [522, 332, 186, 87], "600 K": [689, 492, 303, 140], "900 K": [756, 558, 362, 177]}, "third": {"300 K": [530, 341, 206, 98], "600 K": [717, 519, 330, 135], "900 K": [768, 570, 372, 165]}}, "conductivity_over_relaxation_time_1e18_per_ohm_m_s": {"300 K": [0.035, 0.34, 2.8, 18], "600 K": [0.02, 0.2, 1.9, 14], "900 K": [0.013, 0.13, 1.3, 11]}, "conductivity_over_relaxation_time_by_axis_1e18_per_ohm_m_s": {"best conducting": {"300 K": [0.057, 0.54, 3.9, 19], "600 K": [0.025, 0.25, 2.2, 14], "900 K": [0.015, 0.15, 1.4, 11]}, "second": {"300 K": [0.029, 0.28, 2.6, 18], "600 K": [0.019, 0.18, 1.8, 13], "900 K": [0.013, 0.13, 1.2, 10]}, "third": {"300 K": [0.021, 0.21, 1.9, 18], "600 K": [0.016, 0.16, 1.6, 13], "900 K": [0.012, 0.12, 1.2, 10]}}, "undoped_seebeck_coefficient_microvolt_per_K": {"900 K": -775}, "undoped_seebeck_coefficient_with_scattering_by_density_of_states_microvolt_per_K": {"900 K": -904}, "undoped_seebeck_coefficient_by_axis_microvolt_per_K": {"best conducting": {"900 K": -767}, "second": {"900 K": -778}, "third": {"900 K": -782}}, "undoped_conductivity_over_relaxation_time_1e18_per_ohm_m_s": {"900 K": 0.00023}, "undoped_conductivity_over_relaxation_time_by_axis_1e18_per_ohm_m_s": {"best conducting": {"900 K": 0.00024}, "second": {"900 K": 0.00022}, "third": {"900 K": 0.00022}}, "undoped_carriers_of_each_sign_per_cm3": {"900 K": 1500000000000000.0}, "fermi_level_below_the_valence_band_top_eV": {"300 K": [-0.08, -0.01, 0.06, 0.17], "600 K": [-0.25, -0.13, -0.01, 0.13], "900 K": [-0.47, -0.29, -0.11, 0.09]}, "conductivity_mass_in_electron_masses": {"300 K": [0.8, 0.82, 1.0, 1.6], "600 K": [1.4, 1.4, 1.5, 2.0], "900 K": [2.1, 2.1, 2.2, 2.7]}, "seebeck_mass_in_electron_masses": {"300 K": [1.0, 1.1, 1.6, 3.2], "600 K": [2.1, 2.1, 2.3, 2.8], "900 K": [2.4, 2.4, 2.5, 2.5]}, "highest_power_factor_over_relaxation_time_1e10_W_per_m_K2_s": {"300 K": 15, "600 K": 27, "900 K": 32}, "doping_at_that_power_factor_per_cm3": {"300 K": 8e+20, "600 K": 7e+20, "900 K": 9e+20}, "seebeck_coefficient_at_that_power_factor_microvolt_per_K": {"300 K": 99, "600 K": 159, "900 K": 182}, "with_a_coefficient_of_at_least_100_microvolt_per_K": {"highest_power_factor_over_relaxation_time_1e10_W_per_m_K2_s": {"300 K": 15}, "doping_at_that_power_factor_per_cm3": {"300 K": 8e+20}, "seebeck_coefficient_at_that_power_factor_microvolt_per_K": {"300 K": 101}}, "gap_of_these_bands_eV": 1.66}, "ground_state": {"method": "r²SCAN+rVV10", "program": "dft", "energy_above_hull_meV_per_atom": 29, "magnetic_order": "none"}, "notes_on_the_results": {"notes": ["The bands have a gap of 1.66 eV, against a gap of 1.72 eV without spin–orbit coupling.", "Within 0.3 eV of their top, the valence bands have maxima at Γ (one valley), at a point near k = (0.53, 0, −0.61) (2 valleys, with one spin, 0.12 eV lower), at a point near k = (0.42, 0, 0.33) (2 valleys, with one spin, 0.17 eV lower), at a point near k = (0.01, 0.54, 0) (2 valleys, with one spin, 0.20 eV lower) and further off at other points. Here k is in the reciprocal axes of the conventional cell. Valleys with a barrier of under 15 meV between them count as one. Where the coupling parts the spins, a valley that is named for a point may lie beside it.", "The undoped values hang on the gap, and the coefficient above all on the assumption that electrons and holes have the same relaxation time. At 900 K they hold only for a perfect crystal, since a real one's defects can outnumber so few carriers. At 900 K the coefficient can be tens of μV/K off, since the sums count no state over 18 kT from the Fermi level. At 300 and 600 K the gap is too wide for the sums to give them.", "The highest power factor is sought among the dopings of 10¹⁷ to 10²¹ per cm³ that give the coefficient the carriers' own sign, and leave the Fermi level within 0.5 eV of the gap. At 300 K its coefficient is under 100 μV/K in size, so the carriers' own conduction of heat would leave a poor thermoelectric."], "on_the_method": {"known_error": "In our only tests with gaps over 1 eV in r²SCAN, on three oxides and TiCoSb, whose gaps reach 2.2 eV, it fell short of all 14 measured coefficients, typically by a third."}}, "run_times": {"this_property": ["r²SCAN single point, 2 runs (8 atoms): 8 s (50 k-points) and 30 s (200 k-points) on 4 vCPUs.", "r²SCAN single point with band energies, 2 runs (8 atoms, 50 k-points): 9 s (bands at 5 k-points) and 18 s (bands at 106 k-points) on 4 vCPUs (AMD EPYC).", "r²SCAN+SOC single point with band energies, 4 runs (8 atoms, 50 k-points): from 13 s (bands at 5 k-points) to 59 s (bands at 192 k-points) on 16 vCPUs (AMD EPYC), summing to 2.6 min.", "BoltzTraP2, band interpolation and Boltzmann transport (8 atoms, 12 bands, 391 irreducible k-points): 18 s on 4 vCPUs (AMD EPYC).", "BoltzTraP2, band interpolation and search for valleys (8 atoms, 12 bands, 391 irreducible k-points): 14 s on 4 vCPUs (AMD EPYC).", "Together these used 48 vCPU-minutes."]}}